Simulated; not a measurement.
{"formula": "CePtGe", "space_group": "Pmmn", "property": "electric field gradients and quadrupole couplings", "method": {"name": "r²SCAN", "program": "dft", "known_error": "These runs use the DFT code's usual PAW data, as the ground state did."}, "notes": ["The gradients are for atoms at rest. Vzz is the tensor's principal value of largest size. A coupling is the size of eQVzz/h, for the isotope's tabulated quadrupole moment Q (Stone, IAEA, INDC(NDS)-0833, 2021). A site's number counts its element's sites in the structure's order.", "Spin–orbit coupling is left out, which can move the gradients at and beside Ce and Pt. In our tests it moved some heavy elements' by next to nothing, and Bi's in Bi₂Se₃ by over half.", "The remaining notes are on the crystal's structure and ground state.", "r²SCAN leaves the 4f electron of trivalent Ce at the Fermi level, which can make an insulator a metal. A partly filled 4f shell has several states in r²SCAN, and a calculation can end in one that is up to 0.1 eV per atom above the lowest.", "r²SCAN can give a metal moments that are too large, or that the real one lacks, and can choose the wrong order."], "caution": "Some of these results are doubtful; see the notes after them.", "structure": {"origin_choice": 2, "cell": {"a": 4.465, "b": 14.747, "c": 7.606}, "sites": [["Ce", "2a", 0.25, 0.25, 0.2031], ["Ce", "2b", 0.25, 0.75, 0.2124], ["Ce", "4e", 0.25, 0.0034, 0.2841], ["Pt", "4e", 0.25, 0.1378, 0.5755], ["Pt", "4e", 0.25, 0.6041, 0.9183], ["Ge", "4e", 0.25, 0.1036, 0.9095], ["Ge", "4e", 0.25, 0.6555, 0.5888]], "relaxed_in": "r²SCAN", "starting_structure": "a calculated one from the Materials Project"}, "values": {"sites": {"Ce1": {"Vzz_1e21_V_per_m2": null}, "Ce2": {"Vzz_1e21_V_per_m2": null}, "Ce3": {"Vzz_1e21_V_per_m2": null}, "Pt1": {"Vzz_1e21_V_per_m2": 50.9, "asymmetry": 0.13}, "Pt2": {"Vzz_1e21_V_per_m2": 35.6, "asymmetry": 0.21}, "Ge1": {"Vzz_1e21_V_per_m2": 4.92, "asymmetry": 0.1, "isotope": "73Ge", "quadrupole_coupling_size_MHz": 23.3, "highest_NQR_line_MHz": 3.88}, "Ge2": {"Vzz_1e21_V_per_m2": 8.91, "asymmetry": 0.22, "isotope": "73Ge", "quadrupole_coupling_size_MHz": 42.2, "highest_NQR_line_MHz": 7.01}}}, "ground_state": {"method": "r²SCAN", "program": "dft", "energy_above_hull_meV_per_atom": 0, "magnetic_order": "ferrimagnetic", "kind_of_order_is_decided_in_this_method": false}, "notes_on_the_results": {"notes": ["In 10²¹ V/m², Vzz comes out as −3.2 (asymmetry 0.55) at Ce1, +1.41 (asymmetry 0.58) at Ce2 and +3.94 (asymmetry 0.94) at Ce3. That isn't given as a value, since the f shell may be partly filled, and this calculation can't be relied on for which of its orbitals are filled.", "The gradient at Pt1 and Pt2 is what is left of large parts that cancel.", "At Ge1 and Ge2, a coarser mesh of k-points may change the gradient by up to a quarter, or by 0.04 × 10²¹ V/m² where it is small.", "We haven't compared a gradient at Pt1 and Pt2 with measurement, so the known error doesn't cover it.", "The gradients are those of the magnetic state, whose order, uneven filling of the orbitals or slight distortion can give a site a gradient or an asymmetry that the structure's symmetry forbids. Where it makes a site's atoms differ, the largest is given. Vzz runs from +48.5 to +50.9 at Pt1, from +18.5 to +35.6 at Pt2, from −3.20 to −2.77 at Ce1, from −0.74 to +1.41 at Ce2, from +2.65 to +3.94 at Ce3 and from +4.10 to +4.92 at Ge1. An NQR line leaves out the hyperfine field of that order, which would split it.", "Where the asymmetry is near 1, Vzz's sign and axis say little.", "The remaining notes are on the crystal's structure and ground state.", "The magnetic order is undecided, since the lowest states are too close to rank with confidence.", "In its magnetic order, a distortion shifts atoms by up to 0.06 Å, which is averaged out in the structure that is given."]}, "run_times": {"this_property": ["r²SCAN single point with electric field gradients (24 atoms, 360 k-points, spin-polarised): 24 min on 16 vCPUs (Intel Xeon).", "r²SCAN single point with electric field gradients on a coarser k-mesh as a check (24 atoms, 180 k-points, spin-polarised): 12 min on 16 vCPUs (Intel Xeon).", "Together these used 9.5 vCPU-hours."]}}